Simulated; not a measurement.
{"formula": "CaNi9Si2", "space_group": "I4_1/amd", "property": "plasma frequency and Fermi velocity", "method": {"name": "r²SCAN", "program": "The DFT code and BoltzTraP2 26.3.1", "known_error": "In our tests on 28 metals, its plasma frequencies missed the measured ones by 13% in the median and were mostly too high, most of all in the magnets Fe and FeSn, at 1.7 and 2.6 times the measured."}, "notes": ["BoltzTraP2 interpolated the bands from 1269 irreducible k-points. The sums over the Fermi surface are at 300 K, without spin–orbit coupling. The plasma frequency is Drude's, unscreened. All electrons are taken to have one mean free path λ, which isn't calculated. Correlations that make electrons heavier are left out."], "values": {"plasma_frequency_eV": 2.96, "rms_fermi_velocity_1e5_m_per_s": 2.12, "resistivity_times_mean_free_path_1e-16_ohm_m2": 13.3, "lowest_plasma_frequency_eV": 2.84, "highest_plasma_frequency_eV": 3.17, "resistivity_times_mean_free_path_along_best_axis_1e-16_ohm_m2": 12.0, "resistivity_times_mean_free_path_along_worst_axis_1e-16_ohm_m2": 14.1}, "structure": {"origin_choice": 2, "cell": {"a": 9.682, "c": 6.128}, "sites": [["Ca", "4a", 0, 0.75, 0.125], ["Ni", "4b", 0, 0.25, 0.375], ["Ni", "32i", 0.1245, 0.0469, 0.1866], ["Si", "8d", 0, 0, 0.5]], "relaxed_in": "r²SCAN", "starting_structure": "a calculated one from the Open Quantum Materials Database"}, "ground_state": {"method": "r²SCAN", "program": "dft", "energy_above_hull_meV_per_atom": 0, "magnetic_order": "none"}, "notes_on_the_results": {"notes": ["The plasma frequency is 2.84 eV in the ab plane and 3.17 along c, with a root mean square of 2.96. On their own k-mesh, these sums have 0.89 states per eV and atom at the Fermi level.", "The resistivity times λ is 14.1 × 10⁻¹⁶ Ω m² in the ab plane and 12.0 along c, with a harmonic mean of 13.3."]}, "run_times": {"this_property": ["r²SCAN single point with band energies, 12 runs (24 atoms, 160 k-points): from 33 s (bands at 36 k-points) to 2.2 min (bands at 423 k-points) on 16 vCPUs (Intel Xeon), summing to 17 min.", "BoltzTraP2, band interpolation and Boltzmann transport, 5 runs (24 atoms): from 4 s (18 bands, 36 irreducible k-points) to 17 s (18 bands, 1,269 irreducible k-points) on 4 vCPUs (AMD EPYC), summing to 37 s.", "Together these used 4.6 vCPU-hours."]}}